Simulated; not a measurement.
{"formula": "HgBeS2", "space_group": "Pna2_1", "property": "effective masses", "method": {"name": "r²SCAN without spin–orbit coupling or phonons, as the bare bands' conductivity masses, averaged over each edge's carriers at 300 K", "program": "The DFT code and BoltzTraP2 26.3.1", "known_error": "In our tests against HSE06 with spin–orbit coupling, r²SCAN's mean masses were 8% off for the electrons of 12 semiconductors and 13% off for the holes of nine, which were mostly too light."}, "notes": ["A carrier's mass is the harmonic mean over directions.", "The distance to the next band is the least at one k-point, among the states within 0.1 eV of the edge.", "Spin–orbit coupling on its heavy atoms can change the masses markedly.", "The remaining notes are on the crystal's structure and ground state.", "The gap in r²SCAN is typically 20 to 30% too narrow, by our tests."], "values": {"electron_mass_mₑ": 0.27, "electron_masses_by_direction_mₑ": {"along c": 0.23, "along b": 0.24, "along a": 0.36}, "electron_density_of_states_mass_mₑ": 0.26, "effective_density_of_conduction_states_at_300_K_per_cm3": 3.4e+18, "conduction_bottom_at": "Γ", "distance_to_the_next_conduction_band_eV": 0.54, "hole_mass_mₑ": 1.0, "hole_masses_by_direction_mₑ": {"along a": 0.71, "along b": 1.2, "along c": 1.7}, "hole_density_of_states_mass_mₑ": 1.3, "effective_density_of_valence_states_at_300_K_per_cm3": 3.9e+19, "valence_top_at": "Γ", "distance_to_the_next_valence_band_eV": 0.0}, "structure": {"cell": {"a": 6.446, "b": 7.65, "c": 6.249}, "sites": [["Hg", "4a", 0.0867, 0.1249, 0], ["Be", "4a", 0.0701, 0.6254, 0.0065], ["S", "4a", 0.0507, 0.5936, 0.6683], ["S", "4a", 0.1122, 0.1553, 0.5956]], "relaxed_in": "r²SCAN", "starting_structure": "a calculated one from the Alexandria database"}, "ground_state": {"method": "r²SCAN", "program": "dft", "energy_above_hull_meV_per_atom": 44, "magnetic_order": "none"}, "run_times": {"this_property": ["r²SCAN single point with band energies (16 atoms, 36 k-points, bands at 39 k-points): 25 s on 4 vCPUs (AMD EPYC).", "r²SCAN single point with band energies, 5 runs (16 atoms, 36 k-points): from 19 s (bands at 120 k-points) to 26 s (bands at 320 k-points) on 16 vCPUs (AMD EPYC), summing to 1.8 min.", "BoltzTraP2, band interpolation and Boltzmann transport (16 atoms, 5 bands, 481 irreducible k-points): 14 s on 4 vCPUs (AMD EPYC).", "Together these used 31 vCPU-minutes."]}}